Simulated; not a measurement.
{"formula": "ZnGeN2", "space_group": "Pna2_1", "property": "point defect", "of": {"defect": "Cr on Zn's site"}, "method": {"name": "r²SCAN supercell at one k-point, searched from several starting structures in PBEsol, corrected for its size, and set against HSE06's band edges", "program": "VASP 6.6.1, with our DFT code for the band edges and the permittivity, and pydefect 0.10.1 for the correction", "known_error": "Twenty-nine levels of Ti to Cu, nearly all in tetrahedral semiconductors, were 0.2 eV from measured ones on average, but both in gaps of over 3.5 eV were 0.8 too high; formation energies were 0.5 eV off for Schottky and Frenkel pairs, nearly all in halides, and a like calculation of neutral oxygen vacancies was 0.8 eV off."}, "notes": ["Charges from +4 to −2 were calculated, in a supercell of 64 atoms whose images lie 9.9 Å apart. There, at one k-point, VASP relaxed 33 defect structures with PBEsol, and then, with r²SCAN, the best at each charge that the defect held. A relaxation stops, often at its first step in the second functional, once it is predicted to gain under 4 meV more in the first or 8 meV in the second, and that gain is counted. One that runs out of steps may have up to 50 meV left. The size correction (after Kumagai and Oba) uses a static permittivity of 9.6 to 10.5 by axis.", "Where Cr has a partly filled d or f shell, its levels are less sure, since r²SCAN misplaces such a shell.", "The remaining notes are on the crystal's structure and ground state.", "The gap in r²SCAN is typically 20 to 30% too narrow, by our tests."], "caution": "Some of these results are doubtful; see the notes after them.", "values": {"host_band_gap_eV": 3.25, "stable_charges": [2, 1, 0], "transition_levels": [{"charges": "+2/+1", "above_valence_band_eV": 1.27, "below_conduction_band_eV": 1.98}, {"charges": "+1/0", "above_valence_band_eV": 2.4, "below_conduction_band_eV": 0.85}], "formation_energy_with_fermi_level_at_valence_band_top_eV": {"+3": -1.28, "+2": -1.57, "+1": -0.3, "0": 2.1, "-1": 5.74}, "formation_energy_with_fermi_level_in_mid_gap_eV": 1.32, "growth_for_these_energies": {"chemical_potentials_from_elements_at_0_K_eV": {"Cr": -1.05, "Zn": 0.0}, "in_equilibrium_with": ["elemental Ge", "elemental Zn", "solid CrN from the Materials Project"]}, "unpaired_electrons": {"+2": 2, "+1": 3, "0": 4}, "capture_of_a_carrier": {"charge_before": 2, "captures": "electron", "zero_phonon_line_eV": 1.98, "relaxation_energy_eV": 0.62, "mean_phonon_energy_meV": 78, "huang_rhys_factor": 7.9, "classical_barrier_to_nonradiative_capture_eV": 0.75, "emission_peak_if_radiative_eV": 1.36, "emission_width_at_300_K_eV": 0.54}}, "structure": {"cell": {"a": 5.447, "b": 6.425, "c": 5.187}, "sites": [["Zn", "4a", 0.0837, 0.1245, 0], ["Ge", "4a", 0.0766, 0.6254, 0.0009], ["N", "4a", 0.0661, 0.61, 0.3596], ["N", "4a", 0.0979, 0.1403, 0.393]], "relaxed_in": "r²SCAN", "starting_structure": "a measured one from the Crystallography Open Database"}, "ground_state": {"method": "r²SCAN", "program": "our DFT code", "energy_above_hull_meV_per_atom": 0, "magnetic_order": "none"}, "notes_on_the_results": {"notes": ["Aligned by the mean electrostatic potential, HSE06's valence-band top lies 0.63 eV below r²SCAN's, and its conduction-band bottom 0.28 eV above r²SCAN's, whose gap is 2.34 eV with the supercell's settings. Unless it is said below, a deep level stays put while those edges move, so its depth changes by that edge's shift.", "No negative state was found to be stable in the gap (though the crossing (0/−1) lies only 0.38 eV inside the conduction band).", "At a charge of +2, with two unpaired electrons and 88% of the atoms' spin on one Cr, it has 4 N at 1.90 Å, where Zn had 4 N at 2.04 Å. At a charge of +1, with three unpaired electrons and 93% of the atoms' spin on one Cr, it has 4 N at 1.98 Å, where Zn had 4 N at 2.04 Å. At a charge of 0, with four unpaired electrons and 93% of the atoms' spin on one Cr, it has 4 N at 2.02 to 2.14 Å, where Zn had 4 N at 2.04 Å.", "By these energies the crystal can't form from N₂ at 1000 K and 1 bar (−1.03 eV for N), so the growth that needs the least of that gas is taken, whether or not it is the best.", "At a charge of +2 the defect can capture an electron from the conduction-band bottom, which frees 1.98 eV. The atoms then move, by 1.4 amu^½ Å in mass-weighted distance, and give 0.62 eV to phonons, so the emission peaks at 1.36 eV. Of that relaxation, 0.15 eV is the correction for the cell's size, mostly for the ions' polarisation beyond it. The motion and its forces are only those within the cell. By the forces that set off that motion, the phonons' mean energy is 78 meV, and so the Huang–Rhys factor is 7.9. That makes the band 0.52 eV wide at half its height in the cold, and 0.54 eV at 300 K. The two states' parabolas cross 0.75 eV up, which is the classical barrier to capture without light. Any error in HSE06's gap passes into these energies. Stiff modes rule the phonons' mean energy, so the Huang–Rhys factor is a lower bound. This isn't the light of a transition within Cr's own d or f shells, which wasn't calculated. In our tests in GaN, this method's emission peaks were 0.15 to 0.9 eV too low.", "With the Fermi level at the valence-band top, the formation energy is −0.47 eV at a charge of +4. By these runs that charge is never stable, and in a larger cell the defect may not keep it.", "With the Fermi level less than 0.79 eV above the valence-band top its energy is below zero, so it would form until it had pushed the Fermi level back.", "The size correction reaches 2.2 eV, so the energy at a charge of +3 is less sure. Only the nearest neighbours are listed, so longer bonds may be left out. HSE06 often makes so wide a gap too narrow, by a few tenths of an eV or, in the widest, by over 2 eV, so levels may lie further from one edge or both than is given, and one just inside the true gap may be missed. The edges' error also passes into the formation energies of charged states, and of those with a shallow or localised carrier."]}, "run_times": {"this_property": ["Our DFT code, r²SCAN single point (16 atoms, 54 k-points): 8 s on 4 vCPUs (AMD EPYC).", "Our DFT code, HSE06 single point (16 atoms, 54 k-points): 57 s on 16 vCPUs (Intel Xeon).", "Our DFT code, r²SCAN single point with band energies (16 atoms, 108 k-points, bands at 4 k-points): 30 s on 4 vCPUs (Intel Xeon).", "Our DFT code, r²SCAN DFPT Γ-point phonons, permittivity and Born charges with their ground state (16 atoms, 96 k-points, 800-point k-mesh for the field's response in a reduced basis): 14 min on 16 vCPUs (AMD EPYC).", "pydefect, finite-size charge corrections, 35 runs: 2 to 3 s each on 4 vCPUs, summing to 90 s.", "Its runs, timed or not, include those on the perfect crystal, and any on an element, but not those behind its hull of competing phases."]}}